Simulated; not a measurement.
{"formula": "NH4CH2O2N", "space_group": "Ibam", "property": "refractive index and optical absorption", "method": {"name": "r²SCAN+rVV10 by independent particles, moved to HSE06's gap, without excitons, local fields, phonons or spin–orbit coupling", "program": "dft", "known_error": "In our tests on three crystals of molecules or rare-gas atoms the refractive index was 6 to 9% too high, partly because their relaxed cells are denser than the measured ones."}, "notes": ["Local fields, which are strong in a molecule or a molecular ion, would lower the index most along its bonds, and can halve the birefringence, though they hardly changed a carbonate's.", "The onsets rest on HSE06's gap, which is too narrow in such crystals, and leave out excitons, which lower a real edge and so take back much of that error, or reverse it. In our two tests, that gap lay 0.3 and 0.4 eV above the measured edge of absorption.", "The remaining notes are on the crystal's structure and ground state.", "In a crystal of molecules, the gap in r²SCAN+rVV10 was typically 35 to 45% narrower than by G₀W₀ in our tests."], "structure": {"cell": {"a": 9.282, "b": 9.738, "c": 7.429}, "sites": [["C", "8j", 0.0289, 0.2225, 0], ["H", "8j", 0.1034, 0.9473, 0], ["H", "8j", 0.1914, 0.7863, 0], ["H", "16k", 0.1222, 0.4439, 0.1611], ["H", "16k", 0.2499, 0.0661, 0.177], ["O", "8j", 0.0272, 0.3531, 0], ["O", "8j", 0.1447, 0.151, 0], ["N", "8f", 0.314, 0, 0.25], ["N", "8j", 0.0995, 0.8433, 0]], "relaxed_in": "r²SCAN+rVV10", "starting_structure": "a calculated one from the Materials Project"}, "values": {"refractive_index_at_long_wavelengths": 1.56, "electronic_permittivity": 2.44, "refractive_index_at_589_nm": 1.58, "refractive_index_at_589_nm_by_polarisation": {"along a": 1.62, "along b": 1.63, "along c": 1.47}, "birefringence_at_long_wavelengths": 0.154, "birefringence_at_589_nm": 0.161, "abbe_number": 65, "onset_of_direct_absorption_at_1_per_μm_eV": 7.47, "onset_above_band_gap_eV": 0.53, "onset_of_direct_absorption_at_10_per_μm_eV": 7.71, "direct_absorption_at_589_nm_per_μm": 0, "efficiency_of_an_ideal_solar_cell_0.5_μm_thick_by_direct_absorption_percent": 0.0}, "ground_state": {"method": "r²SCAN+rVV10", "program": "dft", "energy_above_hull_meV_per_atom": 0, "magnetic_order": "none"}, "notes_on_the_results": {"notes": ["Every transition is moved up by 1.41 eV, which makes the least direct gap 7.02 eV, as in HSE06. The band gap in HSE06 is 6.94 eV, and without phonons nothing is absorbed between the two.", "The transition across r²SCAN+rVV10's least direct gap, at Γ, is forbidden or nearly so: its Kane energy 2|p|²/m is under 0.01 eV. The first transition at that point whose mean Kane energy is 1 eV or more lies 0.71 eV higher.", "Direct absorption that is under 1 per μm, but can still matter in a thick piece, begins at the least direct gap of 7.02 eV.", "The polarisations' onsets lie close together: their spread, from where one reaches 1 per μm to where all do, is 0.04 eV.", "Up to 14 eV, the mean ε₂, smoothed by 0.1 eV, has a peak of 4.3 at 8.7 eV."]}, "run_times": {"this_property": ["HSE06 single point with band energies (44 atoms, 3×3×3 k-mesh, bands at 7 k-points): 19 s on 16 vCPUs (AMD EPYC).", "r²SCAN+rVV10 single point with independent-particle optics (44 atoms, 45 k-points, 161 bands, k·p interpolation between the k-points): 21 s on 16 vCPUs (AMD EPYC).", "r²SCAN+rVV10 single point with independent-particle optics (44 atoms, 45 k-points, 1 k-point for the optics, 70 empty bands): 13 s on 16 vCPUs (AMD EPYC).", "Together these used 14 vCPU-minutes."]}}